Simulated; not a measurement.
{"formula": "C20H17N3O3", "space_group": "P1", "property": "effective masses", "method": {"name": "r²SCAN+rVV10 without spin–orbit coupling or phonons, as the bare bands' conductivity masses, averaged over each edge's carriers at 300 K", "program": "The DFT code and BoltzTraP2 26.3.1"}, "notes": ["A carrier's mass is the harmonic mean over directions.", "The distance to the next band is the least at one k-point, among the states within 0.1 eV of the edge.", "A density-of-states mass gives the effective density of states at 300 K, and can lie under the conductivity mass where a band isn't parabolic.", "Values are capped at 50 mₑ. A heavier mass is only rough, and the interpolation's noise can make it far too light.", "Coordinates of k are in the reciprocal axes of the conventional cell.", "The remaining notes are on the crystal's structure and ground state.", "In a crystal of molecules, the gap in r²SCAN+rVV10 was typically 35 to 45% narrower than by G₀W₀ in our tests."], "caution": "Some of these results are doubtful; see the notes after them.", "values": {"electron_mass_mₑ": 13, "electron_masses_by_direction_mₑ": {"at 9° from [11−1]": 5.5, "at 6° from [011]": 31, "at 30° from [1−11]": "over 50"}, "electron_density_of_states_mass_mₑ": 12, "effective_density_of_conduction_states_at_300_K_per_cm3": 1.1e+21, "conduction_bottom_at": "near k = (0.2, 0.42, 0.66)", "distance_to_the_next_conduction_band_eV": 0.76, "hole_mass_mₑ": "over 50", "hole_masses_by_direction_mₑ": {"at 15° from the normal to the ac plane": "over 50", "at 15° from [10−1]": "over 50", "at 25° from a": "over 50"}, "hole_density_of_states_mass_mₑ": 18, "effective_density_of_valence_states_at_300_K_per_cm3": 2e+21, "valence_top_at": "zone-boundary point k = (0, 0.5, 0)", "distance_to_the_next_valence_band_eV": 0.26}, "structure": {"cell": {"a": 5.413, "b": 8.821, "c": 9.292, "alpha": 68.12, "beta": 79.55, "gamma": 82}, "sites": [["C", "1a", 0, 0, 0], ["C", "1a", 0.0194, 0.1778, 0.5335], ["C", "1a", 0.1089, 0.2613, -0.0042], ["C", "1a", 0.1073, 0.6894, 0.535], ["C", "1a", 0.134, 0.6894, 0.3832], ["C", "1a", 0.2113, 0.9865, 0.8944], ["C", "1a", 0.271, 0.7725, 0.5732], ["C", "1a", 0.3204, 0.2471, 0.8903], ["C", "1a", 0.3204, 0.7738, 0.2697], ["C", "1a", 0.3717, 0.1115, 0.8418], ["C", "1a", 0.4539, 0.861, 0.4598], ["C", "1a", 0.4765, 0.864, 0.306], ["C", "1a", 0.6031, 0.2211, 0.2283], ["C", "1a", 0.6027, 0.3679, 0.4094], ["C", "1a", 0.6715, 0.952, 0.1864], ["C", "1a", 0.6967, 0.3965, 0.5255], ["C", "1a", 0.7159, 0.2441, 0.3545], ["C", "1a", 0.9066, 0.3013, 0.5879], ["C", "1a", 0.9241, 0.1487, 0.4175], ["C", "1a", 0.9527, 0.1332, 0.0512], ["H", "1a", -0.0397, 0.6248, 0.6237], ["H", "1a", 0.0113, 0.6212, 0.3541], ["H", "1a", 0.0684, 0.3652, 0.0342], ["H", "1a", 0.1821, 0.1032, 0.5818], ["H", "1a", 0.2522, 0.8813, 0.8584], ["H", "1a", 0.2565, 0.7675, 0.6925], ["H", "1a", 0.3457, 0.7711, 0.1524], ["H", "1a", 0.4503, 0.3424, 0.8463], ["H", "1a", 0.4108, 0.1845, 0.2711], ["H", "1a", 0.5417, 0.1034, 0.7622], ["H", "1a", 0.44, 0.4419, 0.3604], ["H", "1a", 0.5828, 0.9229, 0.4918], ["H", "1a", 0.5946, 0.3372, 0.129], ["H", "1a", 0.6062, 0.4929, 0.5675], ["H", "1a", 0.8032, 0.7799, 0.0721], ["H", "1a", 0.9811, 0.3228, 0.6787], ["H", "1a", 1.0123, 0.0505, 0.3773], ["O", "1a", 0.6516, 0.5446, 0.8684], ["O", "1a", 0.7453, 0.7941, 0.8118], ["O", "1a", 0.7751, 0.6121, 0.0448], ["N", "1a", 0.7231, 0.6513, 0.9056], ["N", "1a", 0.743, 0.1003, 0.1656], ["N", "1a", 0.8196, 0.8924, 0.0848]], "relaxed_in": "r²SCAN+rVV10", "starting_structure": "a measured one from the Crystallography Open Database"}, "ground_state": {"method": "r²SCAN+rVV10", "program": "dft", "energy_above_hull_meV_per_atom": 275, "magnetic_order": "none"}, "notes_on_the_results": {"notes": ["Electrons, whose edge lies at a point near k = (0.2, 0.42, 0.66): 5.52 mₑ at 9° from [11−1], 31.1 at 6° from [011] and 110 at 30° from [1−11], with a harmonic mean of 13.5. Their density-of-states mass, with all bands and valleys, is 12.5 mₑ. At the edge's own wavevector, the next band lies 1.02 eV higher. Among the states within 0.1 eV of the edge, that vertical distance falls to about 0.76 eV.", "Holes, whose edge lies at the zone-boundary point k = (0, 0.5, 0): 69 mₑ at 15° from the normal to the ac plane, 81 at 15° from [10−1] and 130 at 25° from a, with a harmonic mean of 87. Their density-of-states mass, with all bands and valleys, is 18.3 mₑ. At the edge's own wavevector, the next band lies 0.41 eV lower. Among the states within 0.1 eV of the edge, that vertical distance falls to about 0.26 eV.", "HSE06 puts the valence top at zone-boundary point k = (0, 0, 0.5), so the holes' masses may differ from these.", "The remaining notes are on the crystal's structure and ground state.", "Its volume ends 10% smaller than in the measured structure from which it began. The calculation leaves out thermal and zero-point expansion."], "on_the_method": {"known_error": "We have no test on crystals of molecules or on bands as narrow as its electrons' and holes', whose masses depend strongly on the functional, and whose real carriers often hop as small polarons."}}, "run_times": {"this_property": ["r²SCAN+rVV10 single point with band energies, 5 runs (43 atoms, 30 k-points): from 7 s (bands at 1 k-point) to 56 s (bands at 320 k-points) on 16 vCPUs (AMD EPYC), summing to 2.8 min.", "BoltzTraP2, band interpolation and Boltzmann transport (43 atoms, 4 bands, 343 irreducible k-points): 3 s on 4 vCPUs (AMD EPYC).", "Together these used 44 vCPU-minutes."]}}